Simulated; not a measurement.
{"formula": "PbZnNiO4", "space_group": "Imma", "property": "relaxed structure and formation energy", "method": {"name": "r²SCAN+U (U = 2.4 eV on Ni)", "program": "dft", "known_error": "On oxides and halides with a U in our tests, it missed measured formation enthalpies by 0.03 eV per atom and volumes by 1% on average. Its competing phases and elements may have used any of our builds. Put on one zero, their energies agreed within 0.13 meV per atom in nine of ten, but about one magnetic run in fifty ended in another state."}, "notes": ["A learned potential took the relaxation's first steps, and DFT finished it. No distortion of lower symmetry was looked for, except any that an order of spins or orbitals brings, so the crystal may be unstable against one.", "The values with spin–orbit coupling rest on a further run, with no atom moved and the spins started along c. All the others leave it out. In our tests on four compounds of Pb, formation energies lay 0.12 eV per atom below measured enthalpies on average without the coupling, and 0.03 below with it.", "The hull is built from a list of measured and predicted phases of these elements, in the same method. Most of those were relaxed by a learned potential and then loosely by DFT, which in a few left the potential's cell as it was.", "The energies of the metals with a U, and of O₂, F₂ and Cl₂, each have a shift that is fitted to measured formation enthalpies.", "A label such as O1 counts that element's sites, in the structure's order.", "The formation energy is relative to fcc Pb, hcp Zn, Ni's fitted energy and O₂'s fitted energy.", "Our list of phases has no other structure of this formula, so none was compared.", "Its gap is called direct or indirect in the zone of the magnetic cell, which is twice as large as the crystal's primitive cell and folds its bands.", "In our tests on oxides of divalent Mn or Ni, the gap in r²SCAN with a U was mostly too narrow, by up to 1.8 eV.", "r²SCAN+U can choose the wrong magnetic order, or give one to a crystal that really has none."], "caution": "Some of these results are doubtful; see the notes after them.", "values": {"formation_energy_eV_per_atom": -1.297, "energy_above_hull_meV_per_atom": 13, "band_gap_eV": 0.55, "gap_is_direct": true, "least_direct_gap_eV": 0.55, "density_g_per_cm3": 7.77, "volume_Å3_per_atom": 12.07, "magnetic_order": "antiferromagnetic", "kind_of_order_is_decided_in_this_method": true, "net_moment_μB_per_formula_unit": 0.0, "formation_energy_with_spin_orbit_eV_per_atom": -1.262, "band_gap_with_spin_orbit_eV": 0.57, "dimensions_of_bonding": 3, "is_polar": false, "nearest_neighbours_Å": {"Zn–O": 1.99, "Ni–O": 2.08, "Pb–O": 2.13}, "neighbours": {"Pb": "6 O (2 at 2.13 and 4 at 2.20 Å) [PbO₆ octahedron, angles 85 to 95°]", "Zn": "4 O (2 at 1.99 and 2 at 2.02 Å) [ZnO₄ tetrahedron, angles 102 to 119°]", "Ni": "6 O (2 at 2.08 and 4 at 2.12 Å) [NiO₆ octahedron]", "O1": "1 Zn at 2.02 Å, 2 Ni at 2.12 Å and 1 Pb at 2.13 Å", "O2": "1 Zn at 1.99 Å, 1 Ni at 2.08 Å and 2 Pb at 2.20 Å"}, "shortest_distances_of_other_pairs_Å": {"Ni–Ni": 3.04, "Pb–Ni": 3.09, "Pb–Pb": 3.21, "Pb–Zn": 3.53, "Zn–Zn": 3.62, "Zn–Ni": 3.67}, "lowest_mixture_of_other_formulas": [{"formula": "PbNiO3", "space_group": "R3c", "share_of_atoms": 0.714, "formation_energy_eV_per_atom": -1.15, "structure_is_from": "the Materials Project"}, {"formula": "ZnO", "space_group": "P6_3mc", "share_of_atoms": 0.286, "formation_energy_eV_per_atom": -1.71, "structure_is_from": "the Materials Project"}], "energy_above_that_mixture_meV_per_atom": 13}, "structure": {"cell": {"a": 6.086, "b": 6.424, "c": 8.646}, "sites": [["Pb", "4a", 0, 0, 0], ["Zn", "4e", 0, 0.25, 0.6363], ["Ni", "4c", 0.25, 0.25, 0.25], ["O", "8h", 0, 0.021, 0.2462], ["O", "8i", 0.2458, 0.25, 0.009]], "relaxed_in": "r²SCAN+U (U = 2.4 eV on Ni)", "before_relaxation": {"source": "a calculated one from the Alexandria database", "space_group": "Imma", "cell": {"a": 6.179, "b": 6.495, "c": 8.758}, "sites": [["Pb", "4a", 0, 0, 0], ["Zn", "4e", 0, 0.25, 0.6367], ["Ni", "4c", 0.25, 0.25, 0.25], ["O", "8h", 0, 0.0223, 0.2464], ["O", "8i", 0.2458, 0.25, 0.0094]]}}, "notes_on_the_results": {"notes": ["Through its 6 O, Pb shares edges with 2 Pb and 4 Ni, and corners with 6 Zn. Through its 4 O, Zn shares corners with 6 Pb and 6 Ni. Through its 6 O, Ni shares edges with 4 Pb and 2 Ni, and corners with 6 Zn.", "The relaxed crystal is itself among the listed phases, one from Alexandria.", "Occupations of the d shells' natural orbitals, out of 1 for each spin, with U = 2.4 eV on Ni: Ni, majority 1.00 × 4, 0.99 and minority 1.00, 0.99 × 2, 0.15, 0.14.", "Spin–orbit coupling changes the gap by at most a third, and on average narrows the direct gaps by under a third of the least one, so the bands are taken not to be inverted by it. Its band edges weren't searched for again with spin–orbit coupling, so its gap with that may be too wide."]}, "run_times": {"relaxation_and_ground_state": ["The learned potential PET-OMat, first guess at the structure, which DFT may not use (14 atoms): 9 s on 4 vCPUs (AMD EPYC).", "r²SCAN+U single point, 8 runs: from 8 s (14 atoms, 4×4×4 k-mesh, spin-polarised, light settings) to 25 s (14 atoms, 4×4×4 k-mesh, spin-polarised) on 4 vCPUs (Intel Xeon), summing to 2.1 min.", "r²SCAN+U single point, 6 runs (spin-polarised): from 5 s (28 atoms, 32 k-points, light settings) to 13 s (28 atoms, 108 k-points) on 16 vCPUs, summing to 46 s.", "r²SCAN+U search for the lowest filling of the orbitals (14 atoms, 16 k-points, spin-polarised, light settings): 15 s on 4 vCPUs (Intel Xeon).", "r²SCAN+U relaxation (14 atoms, 5×5×5 k-mesh, spin-polarised, 5 steps): 8 s on 16 vCPUs (AMD EPYC).", "r²SCAN+U single point with band energies, 3 runs (28 atoms, spin-polarised): from 8 s (36 k-points, bands at 13 k-points) to 28 s (108 k-points, bands at 4 k-points) on 16 vCPUs, summing to 63 s.", "r²SCAN+U+SOC single point with band energies (28 atoms, 36 k-points, bands at 13 k-points): 65 s on 16 vCPUs (Intel Xeon).", "Together these used 58 vCPU-minutes."]}}